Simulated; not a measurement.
{"formula": "Y4InC2S", "space_group": "P-6m2", "property": "relaxed structure and formation energy", "method": {"name": "r²SCAN", "program": "dft", "known_error": "On alloys and other crystals with few anions or none in our tests, it missed measured formation enthalpies by 0.05 eV per atom and volumes by 1.5% on average. Its competing phases and elements may have used any of our builds. Put on one zero, their energies agreed within 0.13 meV per atom in nine of ten, but about one magnetic run in fifty ended in another state."}, "notes": ["A learned potential took the relaxation's first steps, and DFT finished it. No distortion of lower symmetry was looked for, except any that an order of spins or orbitals brings, so the crystal may be unstable against one.", "The hull is built from a list of measured and predicted phases of these elements, in the same method. Most of those were relaxed by a learned potential and then loosely by DFT, which in a few left the potential's cell as it was.", "In our tests the cohesive energies of 22 transition metals missed by 0.4 eV per atom on average, and a compound carries its elements' errors in proportion.", "The states at the Fermi level are averaged over about 0.1 eV.", "A label such as Y1 counts that element's sites, in the structure's order.", "Our list of phases has no other structure of this formula, so none was compared."], "structure": {"cell": {"a": 3.666, "c": 14.577}, "sites": [["Y", "2g", 0, 0, 0.3703], ["Y", "2h", "1/3", "2/3", 0.1857], ["In", "1a", 0, 0, 0], ["C", "2i", "2/3", "1/3", 0.2773], ["S", "1d", "1/3", "2/3", 0.5]], "relaxed_in": "r²SCAN", "before_relaxation": {"source": "a calculated one from the Open Quantum Materials Database", "space_group": "P-6m2", "cell": {"a": 3.666, "c": 14.601}, "sites": [["Y", "2g", 0, 0, 0.3701], ["Y", "2h", "1/3", "2/3", 0.1853], ["In", "1a", 0, 0, 0], ["C", "2i", "2/3", "1/3", 0.2761], ["S", "1d", "1/3", "2/3", 0.5]]}}, "values": {"formation_energy_eV_per_atom": -1.017, "energy_above_hull_meV_per_atom": 65, "cohesive_energy_eV_per_atom": 5.65, "band_gap_eV": 0.0, "states_at_fermi_level_per_eV_per_atom": 0.36, "unenhanced_sommerfeld_coefficient_mJ_per_K2_per_mol_of_atoms": 0.86, "density_g_per_cm3": 5.15, "volume_Å3_per_atom": 21.21, "magnetic_order": "none", "dimensions_of_bonding": 3, "is_polar": false, "nearest_neighbours_Å": {"Y–C": 2.5, "Y–S": 2.84, "Y–In": 3.44}, "neighbours": {"Y1": "3 C at 2.51 Å, 3 S at 2.84 Å and 9 Y (3 at 3.42 and 6 at 3.67 Å) [YC₃S₃ octahedron, angles 80 to 94°]", "Y2": "3 C at 2.50 Å, 9 Y (3 at 3.42 and 6 at 3.67 Å) and 3 In at 3.44 Å", "In": "6 Y at 3.44 Å and 6 In at 3.67 Å [anticuboctahedron]", "C": "6 Y (3 at 2.50 and 3 at 2.51 Å)", "S": "6 Y at 2.84 Å"}, "lowest_mixture_of_other_formulas": [{"formula": "Y2CS", "space_group": "R-3m", "share_of_atoms": 0.5, "formation_energy_eV_per_atom": -1.54, "structure_is_from": "Alexandria"}, {"formula": "Y3InC", "space_group": "Pm-3m", "share_of_atoms": 0.283, "formation_energy_eV_per_atom": -0.691, "structure_is_from": "the Materials Project"}, {"formula": "Y3In5", "space_group": "Pnma", "share_of_atoms": 0.109, "formation_energy_eV_per_atom": -0.621, "structure_is_from": "the Materials Project"}, {"formula": "Y4C7", "space_group": "P2_1/c", "share_of_atoms": 0.107, "formation_energy_eV_per_atom": -0.451, "structure_is_from": "the Materials Project"}], "energy_above_that_mixture_meV_per_atom": 65}, "notes_on_the_results": {"notes": ["Through its 3 C and 3 S, Y1 shares a face with 1 Y, edges with 9 Y, and corners with 9 Y (Y–C/S–Y 136 to 180°). Through its 3 C, Y2 shares edges with 3 Y, and corners with 9 Y (Y–C–Y 94 to 180°). That count leaves out In.", "The formation energy is relative to hcp Y (ferromagnetic in r²SCAN, unlike the real metal; the moments lower that metal by about 40 meV per Y atom), tetragonal In, graphite and orthorhombic S₈.", "No lower state came from starting with parallel or opposed spins."]}, "run_times": {"relaxation_and_ground_state": ["The learned potential PET-MAD, first guess at the structure, which DFT may not use (8 atoms): 9 s on 4 vCPUs (AMD EPYC).", "r²SCAN single point, 7 runs (8 atoms): from 8 s (300 k-points, light settings) to 24 s (300 k-points, spin-polarised, light settings) on 4 vCPUs (AMD EPYC), summing to 1.7 min.", "r²SCAN single point, 3 runs (16 atoms, spin-polarised, light settings): from 15 s (200 k-points) to 44 s (150 k-points) on 16 vCPUs (AMD EPYC), summing to 99 s.", "r²SCAN relaxation (8 atoms, 300 k-points, 5 steps): 17 s on 4 vCPUs (AMD EPYC).", "r²SCAN single point with band energies (8 atoms, 363 k-points, bands at 125 k-points): 19 s on 4 vCPUs (AMD EPYC).", "Together these used 36 vCPU-minutes."]}}